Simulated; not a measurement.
{"formula": "Mo2CrIr5", "space_group": "Amm2", "property": "magnetic ground state among collinear orders", "method": {"name": "r²SCAN", "program": "dft", "known_error": "On metals of V to Ni other than oxides and halides in our tests, it told rightly whether a magnet has a net moment or is an antiferromagnet in 82 of 96, made strong magnets' net moments 14% too large on average, and gave moments to 13 of 22 that have no magnetic order. Its competing phases and elements may have used any of our builds. Put on one zero, their energies agreed within 0.13 meV per atom in nine of ten, but about one magnetic run in fifty ended in another state."}, "notes": ["The moments are spins alone, and a site's is that within a sphere whose radius is about 0.4 of its atom's shortest bond.", "A label such as Ir1 counts that element's sites, in the structure's order.", "The values with spin–orbit coupling rest on a further run, with no atom moved and the spins started along c. All the others leave it out.", "r²SCAN puts the magnetic metals Cr, Fe and Co too low in energy beside many of their compounds, so one that has been made can seem unstable, most of all where that element is among its competing phases.", "Plain r²SCAN's moments in the antiferromagnetic metals that we tested were about right where the measured ones are large, but 1 to 2 μB too high where those are about 2 μB or less. Plain r²SCAN also gives moments, small or large, to many metals that have no magnetic order."], "caution": "Some of these results are doubtful; see the notes after them.", "structure": {"cell": {"a": 4.372, "b": 5.466, "c": 9.54}, "sites": [["Mo", "2a", 0, 0, 0], ["Mo", "2a", 0, 0, 0.4991], ["Cr", "2b", 0.5, 0, 0.1713], ["Ir", "2b", 0.5, 0, 0.6649], ["Ir", "4d", 0, 0.2487, 0.2427], ["Ir", "4e", 0.5, 0.2504, 0.9132]], "relaxed_in": "r²SCAN", "starting_structure": "a calculated one, made by putting other elements into a structure from the Materials Project or the Crystallography Open Database and relaxing it with the learned potential PET-OMat"}, "values": {"magnetic_order": "antiferromagnetic", "kind_of_order_is_decided_in_this_method": true, "net_moment_μB_per_formula_unit": 0.0, "site_moments_μB": {"Cr": [2.17, -2.17], "Ir1": [0.04, -0.04], "Ir3": [0.05, -0.05]}, "with_spin_orbit": {"sizes_of_spin_moments_μB": {"Cr": 2.18}}, "without_it_on_the_same_k_points": {"sizes_of_spin_moments_μB": {"Cr": 2.17}}, "list_of_orders": [{"order": "the ground state's order (spins opposed in all of the Cr–Cr pairs at 4.37 Å, none at 5.47 Å and none at 5.50 Å)", "energy_meV_per_magnetic_atom": -89}, {"order": "spins opposed in all of the Cr–Cr pairs at 4.37 Å, none at 5.47 Å and all at 5.50 Å", "energy_meV_per_magnetic_atom": -57}, {"order": "spins opposed in all of the Cr–Cr pairs at 4.37 Å, all at 5.47 Å and half at 5.50 Å", "energy_meV_per_magnetic_atom": -24}, {"order": "parallel spins", "energy_meV_per_magnetic_atom": 0}]}, "ground_state": {"method": "r²SCAN", "program": "dft", "energy_above_hull_meV_per_atom": 47}, "notes_on_the_results": {"notes": ["By their coarse meshes of k-points, the list's energies can be several meV off.", "Spins are opposed in all of the Cr–Cr pairs at 4.37 Å and in none at 5.47 Å. The spins form alternating (100) layers, 4.4 Å apart.", "This is the lowest state found from 11 collinear starts. The list's distances and energies, per Cr, are from rougher runs with fewer k-points, on the structure relaxed from parallel spins. With the two compared states relaxed and with the full k-points, this state lies 85 meV per Cr below parallel spins. The list leaves out further states, from +45 up."]}}